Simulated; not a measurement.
{"material": "amorphous SiO₂/largely crystalline HfO₂ with an oxide layer of 50% C and 50% Ca", "family": "dipole layers between amorphous silica and largely crystalline hafnia", "design": {"dopant": "C", "codopant": "Ca", "share": 50}, "added_cations_1e14_per_cm2": {"C": 3.63, "Ca": 3.63}, "method": "Learned potentials made this structure. NEP89 quenched the two films, and PET-MAD relaxed them, and then, with every mass set to 25 u, melted the middle of the stack at 5000 K, held it at 3200 K for 4.5 ps, cooled it to 1400 K in 9 ps and then to 100 K, and relaxed it. r²SCAN at 500 eV (PAW, Γ point, dipole correction) then relaxed it for up to 12 steps, towards 0.12 eV/Å. Atoms tagged 0 stayed where the potentials put them, and those tagged 2 moved as one body. The undoped stacks' and crystalline oxides' values were calculated beforehand in the DFT code, with the same PAW files. A threshold shift is the vacuum step of a blank, which is the same stack with a layer of HfO₂, less this stack's. In trials with C alone, no chain of bonds joined the silica to the hafnia in 12 of 16 cells. The shift of such a cell is that of two separate faces with the oxide between them, and not of a bonded gate stack. About half of the carbon was free CO₂.", "check_against_measurements": "This method missed its check: for six elements, differences between mean shifts were 0.32 V off, where 0.25 was allowed and predicting no change gives 0.44. That supports a large change's direction, and not its size. The other quantities are unchecked. No measured shift was compared for C. No measured shift was compared for Ca.", "limits": "There is no silicon channel, gate metal or fixed charge, and the layer was put at the interface by hand. The potentials have no explicit long-range electrostatics. PET-MAD's energies favour large dipoles more than r²SCAN's do, so it probably exaggerates differences between layers. The slab's free faces can set its gap. The melt's height is fixed by an assumed volume for each oxide, which the added thickness mostly repeats.", "note": "This is one small glass. Its step scatters from glass to glass by 0.6 to 1.2 V, depending on the layer, so only the mean of many is a prediction. A state's shares are as the DFT code divides it among the atoms, and another division would give other shares.", "zero_of_the_shifts": "The blank only adds HfO₂ to HfO₂, which should shift nothing, yet its vacuum step lies 0.26 ± 0.05 V from that of the stack with no layer, for an unknown cause. So the zero of these shifts is unsure by about that much, and those from the blank were mostly more negative than the measured ones.", "threshold_shift_of_all_cells_V": {"mean": -0.777, "standard_error": 0.092, "cells": 124, "mean_from_the_stack_with_no_layer": -0.517}, "r2SCAN": {"vacuum_step_hafnia_less_silica_eV": -0.975, "slab_gap_eV": 4.271, "highest_filled_state_shares": {"O": 0.94, "Si": 0.04, "Hf": 0.0, "C": 0.0, "Ca": 0.02}, "lowest_empty_state_shares": {"O": 0.4, "Si": 0.0, "Hf": 0.59, "C": 0.0, "Ca": 0.01}, "threshold_shift_V": -0.702, "largest_force_left_eV_per_angstrom": 0.509, "dopants": {"C": {"effective_coordination_number": 2.44, "oxygen_bond_angstrom": 1.219, "share_of_its_oxygens_on_Si": 0.0, "share_of_its_oxygens_on_Hf": 0.4}, "Ca": {"effective_coordination_number": 4.76, "oxygen_bond_angstrom": 2.32, "share_of_its_oxygens_on_Si": 0.29, "share_of_its_oxygens_on_Hf": 0.62}}, "Si_O_Si_bridges": 46, "oxygens_on_one_Si": 4, "O_O_bonds": 0}, "structure_from_the_learned_potentials": {"cell_angstrom": [10.5, 10.5, 30.0], "elements": "O O O O Si O O Si Si Si O O Si O O O O Si Si O O O O O Si Si O Si O O O O O Si Si Si O Si Si Si Si O O O O O O Si O O O O O O O O O O Si Si Si O O Si O O Si O O O Si O O O Hf O O Hf O O O Hf O O Hf O Hf Hf O O O O Hf Hf Hf O O O Hf Hf O O O O O O O Hf Hf Hf Hf O O Hf Hf O O O O Hf O O Hf Hf O Hf O Hf O O O Hf O O O O O O Hf O O O O O O C O O Ca O O C O O C O O Ca O C Ca O O Ca", "tags": "01001011111001110110111010011010100000000111001001101010000100000110111021211212122221222112111221122222221111111222111112112112121212122222121111111111111111111111", "positions_angstrom": [[6.782, 2.084, 7.692], [9.499, 8.288, 10.747], [2.41, 1.189, 8.489], [6.141, 0.869, 5.452], [1.105, 6.045, 12.354], [6.708, 7.78, 6.72], [5.968, 9.852, 12.1], [0.102, 0.735, 11.738], [10.174, 5.035, 9.975], [6.547, 8.292, 12.055], [2.314, 4.896, 16.931], [4.824, 8.987, 5.573], [7.979, 6.825, 7.138], [6.558, 3.932, 10.823], [4.465, 6.056, 10.337], [0.844, 5.88, 10.774], [10.348, 5.186, 8.374], [2.544, 0.31, 9.865], [8.395, 7.336, 10.03], [9.706, 1.882, 8.094], [1.513, 0.768, 10.996], [5.316, 7.295, 12.524], [8.756, 5.81, 10.394], [5.014, 4.557, 7.889], [5.332, 0.616, 11.311], [10.426, 5.354, 6.758], [1.465, 5.712, 6.306], [10.418, 3.327, 13.663], [2.212, 9.287, 9.462], [2.702, 5.34, 8.584], [10.096, 3.562, 10.481], [10.083, 3.88, 6.202], [0.145, 1.987, 12.736], [9.359, 0.531, 8.929], [7.016, 2.098, 6.079], [4.957, 0.007, 6.18], [5.346, 5.989, 5.63], [6.513, 0.741, 8.549], [1.21, 9.049, 8.212], [5.143, 7.518, 6.24], [9.977, 2.309, 6.548], [6.925, 7.834, 10.539], [10.257, 9.888, 12.588], [8.762, 3.415, 13.628], [9.336, 6.486, 6.263], [7.905, 10.429, 8.567], [3.956, 0.253, 10.614], [2.366, 6.455, 7.457], [0.948, 1.643, 6.213], [8.0, 8.257, 12.861], [6.304, 1.097, 10.106], [7.331, 5.355, 7.328], [2.722, 6.422, 12.479], [8.602, 1.874, 5.739], [4.034, 3.534, 10.125], [1.222, 7.476, 8.002], [6.362, 3.542, 5.679], [3.753, 7.246, 7.103], [2.174, 0.802, 6.893], [4.26, 6.149, 11.968], [5.979, 4.816, 6.609], [10.334, 9.829, 8.488], [5.356, 10.391, 7.778], [4.13, 4.898, 9.205], [1.809, 9.721, 6.865], [0.733, 4.662, 13.161], [5.147, 3.536, 11.328], [3.577, 0.885, 6.072], [9.429, 0.853, 10.553], [4.632, 4.605, 12.515], [9.596, 8.41, 12.364], [8.545, 7.534, 8.458], [7.562, 5.635, 22.721], [9.337, 1.485, 20.8], [2.31, 6.754, 23.018], [2.223, 7.019, 20.824], [4.574, 9.753, 19.95], [9.312, 1.503, 23.019], [5.291, 10.049, 16.951], [7.56, 8.162, 22.529], [3.742, 0.931, 14.429], [4.06, 4.171, 24.118], [4.052, 2.914, 22.535], [5.811, 8.127, 24.481], [2.31, 1.506, 23.02], [7.557, 5.947, 18.565], [5.812, 6.753, 23.013], [4.06, 9.42, 24.116], [2.313, 5.32, 24.548], [7.232, 8.605, 18.628], [6.94, 4.339, 15.346], [0.558, 8.161, 22.532], [9.637, 0.439, 18.783], [0.446, 2.926, 20.412], [6.179, 1.254, 17.484], [5.814, 5.319, 24.542], [0.559, 2.912, 22.537], [6.163, 4.06, 20.397], [4.023, 6.39, 20.203], [5.812, 1.504, 23.018], [9.312, 2.876, 24.49], [2.308, 8.128, 24.488], [5.811, 0.068, 24.545], [2.312, 0.07, 24.546], [4.06, 0.389, 22.726], [7.56, 2.911, 22.534], [0.262, 2.036, 18.642], [5.681, 8.24, 17.564], [7.576, 5.541, 20.428], [8.51, 3.058, 15.677], [4.223, 2.781, 20.293], [5.864, 1.52, 20.945], [6.673, 1.848, 15.684], [0.561, 9.416, 24.117], [7.562, 9.416, 24.115], [9.312, 0.066, 24.546], [3.617, 4.572, 19.822], [8.905, 3.996, 20.387], [5.903, 6.786, 20.909], [7.51, 2.533, 20.155], [9.23, 6.768, 20.891], [7.562, 0.386, 22.728], [0.459, 4.918, 17.68], [6.534, 4.964, 17.12], [9.31, 8.125, 24.484], [0.373, 7.518, 20.111], [4.214, 7.342, 18.543], [7.563, 4.17, 24.114], [7.618, 0.737, 18.994], [9.31, 5.319, 24.544], [2.327, 2.055, 20.795], [0.562, 4.168, 24.121], [0.182, 6.823, 18.192], [5.81, 2.879, 24.486], [3.412, 3.645, 15.468], [0.562, 0.385, 22.727], [0.563, 5.634, 22.728], [2.31, 2.878, 24.491], [9.313, 6.752, 23.015], [4.052, 8.164, 22.532], [4.64, 1.977, 18.519], [4.06, 5.637, 22.727], [10.304, 9.342, 19.769], [0.821, 4.635, 19.55], [9.696, 9.611, 17.113], [2.972, 0.191, 14.891], [0.113, 7.254, 12.944], [7.191, 3.125, 18.04], [6.977, 9.457, 20.641], [8.754, 10.012, 15.112], [9.178, 4.66, 16.819], [3.556, 9.918, 19.412], [4.526, 4.75, 17.037], [2.207, 9.949, 15.329], [9.15, 10.399, 16.186], [5.175, 2.04, 12.157], [6.535, 6.927, 16.396], [8.701, 7.469, 17.152], [0.089, 3.034, 15.234], [3.415, 4.401, 16.451], [5.276, 3.026, 14.389], [9.048, 1.138, 16.682], [2.534, 10.042, 18.904], [8.316, 2.902, 11.376]]}, "structure_after_r2SCAN": {"cell_angstrom": [10.5, 10.5, 30.0], "elements": "O O O O Si O O Si Si Si O O Si O O O O Si Si O O O O O Si Si O Si O O O O O Si Si Si O Si Si Si Si O O O O O O Si O O O O O O O O O O Si Si Si O O Si O O Si O O O Si O O O Hf O O Hf O O O Hf O O Hf O Hf Hf O O O O Hf Hf Hf O O O Hf Hf O O O O O O O Hf Hf Hf Hf O O Hf Hf O O O O Hf O O Hf Hf O Hf O Hf O O O Hf O O O O O O Hf O O O O O O C O O Ca O O C O O C O O Ca O C Ca O O Ca", "tags": "01001011111001110110111010011010100000000111001001101010000100000110111021211212122221222112111221122222221111111222111112112112121212122222121111111111111111111111", "positions_angstrom": [[6.782, 2.084, 7.692], [9.518, 8.347, 10.715], [2.41, 1.189, 8.489], [6.141, 0.869, 5.452], [1.157, 6.129, 12.278], [6.708, 7.78, 6.72], [5.979, 9.893, 12.106], [0.078, 0.822, 11.737], [10.194, 5.079, 9.974], [6.586, 8.35, 12.052], [2.318, 5.606, 16.973], [4.824, 8.987, 5.573], [7.979, 6.825, 7.138], [6.548, 3.938, 10.795], [4.496, 6.092, 10.288], [0.872, 5.964, 10.705], [10.348, 5.186, 8.374], [2.524, 0.339, 9.888], [8.417, 7.37, 10.031], [9.706, 1.882, 8.094], [1.498, 0.868, 11.003], [5.368, 7.326, 12.501], [8.779, 5.851, 10.416], [5.014, 4.557, 7.889], [5.316, 0.653, 11.325], [10.426, 5.354, 6.758], [1.465, 5.712, 6.306], [10.381, 3.497, 13.597], [2.178, 9.314, 9.489], [2.702, 5.34, 8.584], [10.131, 3.615, 10.504], [10.083, 3.88, 6.202], [-0.001, 2.089, 12.724], [9.359, 0.531, 8.929], [7.016, 2.098, 6.079], [4.957, 0.007, 6.18], [5.346, 5.989, 5.63], [6.513, 0.741, 8.549], [1.21, 9.049, 8.212], [5.143, 7.518, 6.24], [9.977, 2.309, 6.548], [6.958, 7.888, 10.541], [10.28, 9.957, 12.574], [8.748, 3.771, 13.566], [9.336, 6.486, 6.263], [7.905, 10.429, 8.567], [3.929, 0.263, 10.656], [2.366, 6.455, 7.457], [0.948, 1.643, 6.213], [8.047, 8.338, 12.852], [6.265, 1.106, 10.094], [7.331, 5.355, 7.328], [2.768, 6.515, 12.405], [8.602, 1.874, 5.739], [4.012, 3.551, 10.137], [1.222, 7.476, 8.002], [6.362, 3.542, 5.679], [3.753, 7.246, 7.103], [2.174, 0.802, 6.893], [4.3, 6.216, 11.912], [5.979, 4.816, 6.609], [10.334, 9.829, 8.488], [5.356, 10.391, 7.778], [4.13, 4.898, 9.205], [1.809, 9.721, 6.865], [0.813, 4.74, 13.062], [5.144, 3.545, 11.32], [3.577, 0.885, 6.072], [9.416, 0.887, 10.543], [4.65, 4.676, 12.468], [9.637, 8.482, 12.324], [8.545, 7.534, 8.458], [7.39, 6.342, 22.838], [9.152, 2.151, 20.911], [2.138, 7.461, 23.135], [2.072, 7.695, 20.956], [4.188, 10.539, 20.079], [9.14, 2.209, 23.136], [5.174, 10.736, 17.044], [7.388, 8.868, 22.646], [3.579, 1.675, 14.679], [3.888, 4.877, 24.235], [3.88, 3.62, 22.652], [5.638, 8.833, 24.598], [2.138, 2.212, 23.136], [7.594, 6.53, 18.655], [5.64, 7.459, 23.13], [3.887, 10.126, 24.233], [2.141, 6.027, 24.664], [6.912, 9.228, 18.816], [6.987, 4.954, 15.421], [0.385, 8.867, 22.648], [9.448, 1.089, 18.952], [0.287, 3.556, 20.514], [6.056, 1.946, 17.601], [5.641, 6.025, 24.658], [0.386, 3.618, 22.654], [6.012, 4.757, 20.5], [3.869, 7.072, 20.333], [5.639, 2.21, 23.134], [9.139, 3.582, 24.606], [2.136, 8.834, 24.604], [5.638, 0.774, 24.661], [2.139, 0.776, 24.662], [3.888, 1.095, 22.842], [7.388, 3.618, 22.65], [0.236, 2.519, 18.846], [5.456, 8.897, 17.626], [7.439, 6.22, 20.543], [8.537, 3.604, 15.682], [4.05, 3.453, 20.388], [5.682, 2.202, 21.064], [6.654, 2.456, 15.784], [0.388, 10.123, 24.233], [7.389, 10.122, 24.231], [9.139, 0.772, 24.663], [3.45, 5.254, 19.957], [8.751, 4.656, 20.536], [5.749, 7.471, 21.013], [7.332, 3.217, 20.28], [9.076, 7.442, 21.011], [7.389, 1.093, 22.844], [0.472, 5.696, 17.763], [6.551, 5.608, 17.186], [9.138, 8.831, 24.601], [0.228, 8.203, 20.29], [4.013, 8.069, 18.686], [7.39, 4.876, 24.231], [7.4, 1.388, 19.134], [9.137, 6.025, 24.66], [2.174, 2.725, 20.931], [0.389, 4.874, 24.237], [0.088, 7.545, 18.352], [5.637, 3.585, 24.602], [3.592, 4.401, 15.611], [0.389, 1.091, 22.843], [0.39, 6.34, 22.844], [2.137, 3.584, 24.608], [9.14, 7.459, 23.131], [3.88, 8.87, 22.648], [4.502, 2.682, 18.608], [3.887, 6.344, 22.843], [10.089, 9.971, 19.874], [0.696, 5.222, 19.59], [9.471, 10.302, 17.178], [2.871, 0.969, 15.28], [0.176, 7.337, 12.874], [7.035, 3.796, 18.177], [6.607, 10.174, 20.78], [8.968, 11.093, 15.094], [9.316, 5.124, 16.855], [3.218, 10.598, 19.433], [4.519, 5.56, 17.264], [2.163, 10.75, 15.842], [9.128, 11.226, 16.29], [5.163, 2.077, 12.166], [6.478, 7.61, 16.547], [8.535, 8.25, 17.502], [0.053, 3.272, 15.168], [3.483, 5.16, 16.591], [5.304, 3.56, 14.446], [8.948, 1.886, 16.939], [2.248, 10.636, 18.813], [8.331, 2.98, 11.393]]}, "run_times": ["melt and quench of 2 cells with the learned potential PET-MAD, 64 runs (164 atoms): 2,156 to 4,932 s each on 4 vCPUs (AMD EPYC, Intel Xeon).", "r²SCAN relaxation, 125 runs (164 atoms): 141 to 1,114 s each on 16 vCPUs (AMD EPYC, Intel Xeon).", "HSE06 single point, 4 runs (164 atoms): 451 to 696 s each on 16 vCPUs (AMD EPYC)."]}